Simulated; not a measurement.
{"formula": "CaIn2S4", "space_group": "Imma", "property": "refractive index and optical absorption", "method": {"name": "r²SCAN by independent particles, moved to HSE06's gap, without excitons, local fields, phonons or spin–orbit coupling", "program": "dft", "known_error": "In our tests on 54 crystals with direct gaps over 1.2 eV, it missed the refractive index measured below the gap by 3% on average, while Abbe numbers were about a quarter too high, and absorption near the edge was often only half the measured."}, "notes": ["The onsets share the error of HSE06's gap. In our tests on 150 semiconductors to which it gave 1 to 4 eV, HSE06 missed the measured gap by 0.3 eV on average, and was up to about 1 eV too narrow in ionic ones."], "caution": "Some of these results are doubtful; see the notes after them.", "values": {"refractive_index_at_long_wavelengths": 2.44, "electronic_permittivity": 5.96, "refractive_index_at_589_nm": 2.61, "refractive_index_at_589_nm_by_polarisation": {"along a": 2.58, "along b": 2.64, "along c": 2.61}, "birefringence_at_long_wavelengths": 0.028, "birefringence_at_589_nm": 0.062, "abbe_number": null, "onset_of_direct_absorption_at_1_per_μm_eV": 1.67, "onset_above_band_gap_eV": 0.28, "onset_of_direct_absorption_at_10_per_μm_eV": 3.34, "direct_absorption_at_589_nm_per_μm": 3.6, "efficiency_of_an_ideal_solar_cell_0.5_μm_thick_by_direct_absorption_percent": 26.6}, "structure": {"cell": {"a": 7.75, "b": 7.957, "c": 10.994}, "sites": [["Ca", "4c", 0.25, 0.25, 0.25], ["In", "4a", 0, 0, 0], ["In", "4e", 0, 0.25, 0.6381], ["S", "8h", 0, 0.0064, 0.2368], ["S", "8i", 0.2342, 0.25, 0.997]], "relaxed_in": "r²SCAN", "starting_structure": "a calculated one from the Materials Project"}, "ground_state": {"method": "r²SCAN", "program": "dft", "energy_above_hull_meV_per_atom": 45, "magnetic_order": "none"}, "notes_on_the_results": {"notes": ["Every transition is moved up by 0.50 eV, which makes the least direct gap 1.38 eV, as in HSE06. That is also its band gap.", "The transition across r²SCAN's least direct gap, at Γ, is allowed: its Kane energy 2|p|²/m is 1.05 eV, as a mean over polarisations (3.2 along a, 0.00 along b and 0.00 along c).", "Some polarisation reaches 1 per μm at 1.41 eV, and at 1.84 eV all of them do, a spread of 0.43 eV. By axis, it is first reached at 1.41 eV along a, 1.84 eV along b and 1.70 eV along c.", "Up to 8 eV, the mean ε₂, smoothed by 0.1 eV, has peaks of 5.1 at 4.5 eV and 7.9 at 5.9 eV.", "Light of 589 nm lies above the direct gap, so the index there is the real part of a complex one, which we haven't tested and which can change fast with the wavelength. The mean index rises by 0.0029 from 656 to 486 nm, for an Abbe number of 563.6, which doesn't count, since the crystal absorbs at or near those wavelengths.", "Sunlight (AM1.5G) offers 33.5 mA/cm² above the band gap of 1.38 eV, of which a film 500 nm thick on a mirror, with no reflection at its front, absorbs 26.7. With only the radiative loss of a perfect absorber with that gap, a film's efficiency would be 26.6%.", "The remaining notes are on the crystal's structure and ground state.", "At its size, the gap in r²SCAN is typically 20 to 40% too narrow, by our tests, and can be under half the real one."]}, "run_times": {"this_property": ["HSE06 single point with band energies (14 atoms, 48 k-points, bands at 2 k-points): 24 s on 16 vCPUs (AMD EPYC).", "r²SCAN single point with independent-particle optics (14 atoms, 5×5×5 k-mesh, 133 bands, k·p interpolation between the k-points): 81 s on 4 vCPUs (AMD EPYC).", "r²SCAN single point with independent-particle optics (14 atoms, 5×5×5 k-mesh, 1 k-point for the optics, 31 empty bands): 21 s on 4 vCPUs (AMD EPYC).", "Together these used 13 vCPU-minutes."]}}